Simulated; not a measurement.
{"formula": "CaPd2Sb2", "space_group": "I4/mmm", "property": "orbital make-up of the electronic states", "method": {"name": "r²SCAN, with Löwdin's projections of the states", "program": "our DFT code", "known_error": "In our tests on 61 crystals, our DFT code and VASP agreed within 0.05 eV on a centre and 1 point on a share nine times in ten, but another choice of orbitals often changes a share by 10 to 60% of itself, and typically moves a centre by 0.1 eV, or by 0.3 for an early metal's d and 0.7 for a metal's p."}, "notes": ["Our DFT code projects the states on free atoms' orbitals, made orthogonal by Löwdin's method, and our own script averages over energy, so counts and shares are approximate.", "A shell's centre is the mean energy of the middle 80% of its filled states, over all its element's atoms, and its marks are the means around their 10% and 90% points. Its count includes its share of the bonds, so a formally empty shell has one too.", "Energies are from the Fermi level, and states are counted down to −12 eV, or −17 for Sb 5s and Sb 5p. A shell may have gaps between its marks, so its centre is a mean and needn't be a level. Weight in a distant band can pull a mark far out, and the centre too.", "Densities of states are of both spins, and are converged to about 5%, except beside narrow peaks and in dips. Those at the Fermi level are averaged over about 0.1 eV, so beside a steep edge they take in its tail.", "The rest of the states lies in shells that aren't named, such as most elements' outer s, or in no orbital, as between the atoms. Most metals' empty p shells aren't projected on, so their neighbours' counts and shares take in part of that weight.", "The empty d shell of Ca is projected on for the shares, and not for the counts.", "The d shell of Ca is wide enough to take in part of the neighbours' states, so its weight at the Fermi level can be too high.", "These states are calculated without spin–orbit coupling, which would split Sb 5p."], "caution": "The crystal's structure or ground state is in some doubt; see the notes after the results.", "structure": {"cell": {"a": 4.552, "c": 11.038}, "sites": [["Ca", "2a", 0, 0, 0], ["Pd", "4d", 0, 0.5, 0.25], ["Sb", "4e", 0, 0, 0.3724]], "relaxed_in": "r²SCAN", "starting_structure": "a calculated one from the Alexandria database"}, "values": {"filled_shells": {"Pd 4d": {"electrons_per_atom": 9.4, "centre_eV": -3.32, "lower_mark_eV": -4.9, "upper_mark_eV": -1.5}, "Sb 5s": {"electrons_per_atom": 1.6, "centre_eV": -10.04, "lower_mark_eV": -11.5, "upper_mark_eV": -4.1}, "Sb 5p": {"electrons_per_atom": 3.7, "centre_eV": -3.65, "lower_mark_eV": -5.9, "upper_mark_eV": -0.7}}, "states_at_the_fermi_level_per_eV_per_atom": 0.35, "mean_states_per_eV_per_atom_in_ranges_from_the_fermi_level": {"−1.5 to 0 eV": 0.57, "−0.3 to 0 eV": 0.4, "0 to 0.3 eV": 0.34, "0 to 1.5 eV": 0.29}, "shares_at_the_fermi_level_percent": {"Sb 5p": 42, "Pd 4d": 30, "Ca 3d": 13, "Sb 5s": 5, "the rest": 10}, "states_at_the_fermi_level_per_eV_per_atom_of_its_element": {"Ca 3d": 0.23, "Pd 4d": 0.26, "Sb 5s": 0.043, "Sb 5p": 0.37}}, "ground_state": {"method": "r²SCAN", "program": "our DFT code", "energy_above_hull_meV_per_atom": 48, "magnetic_order": "none"}, "notes_on_the_results": {"notes": ["Within 1.5 eV of the Fermi level the density of states, per eV and atom and averaged over about 0.1 eV, is highest (0.72) at −1.10 eV. It stays above half of that from −2.28 to −0.03 eV, which reaches beyond those 1.5 eV. Within 1.5 eV of the Fermi level it is lowest (0.21) at +0.85 eV.", "The remaining notes are on the crystal's structure and ground state.", "Another structure of this formula, one built by analogy with a form of SrPd₂Sb₂, in space group P4/nmm, lies 19 meV per atom below the crystal."]}, "run_times": {"this_property": ["Our DFT code, r²SCAN single point with density of states, 2 runs (5 atoms, 9×9×9 k-mesh, 16×16×16 k-mesh for the density of states): 54 to 70 s each on 4 vCPUs (Intel Xeon).", "Of these, the runs added for the analysis of the shells (methods run: r²SCAN) used 3.6 vCPU-minutes.", "Of these, the runs added for the analysis of the Fermi level (methods run: r²SCAN) used 4.7 vCPU-minutes.", "A calculation may also rest on runs that weren't added for it."]}}